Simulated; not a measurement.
{"formula": "La2PdAu3In4", "space_group": "P-4m2", "property": "Mössbauer parameters", "of": {"nucleus": "197Au"}, "method": {"name": "r²SCAN", "program": "dft", "known_error": "Those of linear gold(I) were 11 to 38% too small, and those of square-planar gold(III) up to 1.9 mm/s off, most of all where the measured one is near zero."}, "notes": ["Spin–orbit coupling is left out, which can move the gradients at and beside Au and In. In our tests it moved some heavy elements' by next to nothing, and Bi's in Bi₂Se₃ by over half.", "The line was fitted to shifts from −1.47 to +2.45 mm/s, so one outside that range may be further off."], "caution": "Some of these results are doubtful; see the notes after them.", "structure": {"cell": {"a": 4.603, "c": 11.262}, "sites": [["La", "2g", 0, 0.5, 0.2422], ["Pd", "1a", 0, 0, 0], ["Au", "1b", 0.5, 0.5, 0], ["Au", "2g", 0, 0.5, 0.6393], ["In", "1c", 0.5, 0.5, 0.5], ["In", "1d", 0, 0, 0.5], ["In", "2g", 0, 0.5, 0.876]], "relaxed_in": "r²SCAN", "starting_structure": "a calculated one from the Alexandria database"}, "values": {"sites": {"Au1": {"isomer_shift_mm_per_s": null, "quadrupole_splitting_mm_per_s": -0.34, "Vzz_1e21_V_per_m2": -3.2, "asymmetry": 0, "Vzz_axis": "along c"}, "Au2": {"isomer_shift_mm_per_s": null, "quadrupole_splitting_mm_per_s": 0.15, "Vzz_1e21_V_per_m2": 1.35, "asymmetry": 0.5, "Vzz_axis": "along c (towards a neighbouring In)"}}}, "ground_state": {"method": "r²SCAN", "program": "dft", "energy_above_hull_meV_per_atom": 35, "magnetic_order": "none"}, "notes_on_the_results": {"notes": ["The parameters are for atoms at rest. Velocities are for the γ ray of 77.3 keV. The splitting has the sign of eQVzz, for the ground level's tabulated quadrupole moment Q of +547 mb (Stone, IAEA, INDC(NDS)-0833, 2021). A site's number counts its element's sites in the structure's order.", "At Au1 the isomer shift comes out as +3.32 mm/s.", "At Au1, a coarser mesh of k-points changes the quadrupole splitting by 0.04 mm/s.", "At Au2 the isomer shift comes out as +3.96 mm/s.", "At Au2, a coarser mesh of k-points changes the quadrupole splitting by 0.02 mm/s.", "By Löwdin's projections in the DFT code, Au1's d orbitals hold 9.62 electrons, and dxy + dx²−y² − (dxz + dyz)/2 − dz² is +0.01, with z along the axis of Vzz; Au2's d orbitals hold 9.60 electrons, and dxy + dx²−y² − (dxz + dyz)/2 − dz² is −0.01, with z along the axis of Vzz. These counts move charge from anions to cations, so they compare only between sites with like neighbours, and to about 0.03 electron. A positive imbalance makes Vzz more positive, but uneven p orbitals, which aren't counted, often outweigh it.", "The isomer shift is against a source in Pt, from the density at the nucleus by a straight line that is fitted to the measured shifts of 12 sites. It misses those by nearly a fifth of their range, so the shift isn't given as a value."]}, "run_times": {"this_property": ["r²SCAN single point with electric field gradients (10 atoms, 1,620 k-points): 4.1 min on 4 vCPUs (Intel Xeon).", "r²SCAN single point with electric field gradients on a coarser k-mesh as a check (10 atoms, 768 k-points): 88 s on 4 vCPUs (Intel Xeon).", "r²SCAN single point (10 atoms, 384 k-points): 51 s on 4 vCPUs (AMD EPYC).", "Together these used 26 vCPU-minutes."]}}